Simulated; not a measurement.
{"molecule": "Ru(CO)2(PH3)", "what": "The cross section and rate for the ionisation of dicarbonyl(phosphine)ruthenium by electrons, with its polarisability, in the gas", "formula": "C2H3O2PRu", "ligands": {"CO": "carbonyl", "PH3": "phosphine"}, "about": "Each species is calculated as one molecule in vacuum, in its lowest form found. Molecules are chosen to fill series, and some have never been made.", "series": ["The ions of M(CO)2(PH3), in the gas", "The ions of Ru(CO)2L (L neutral), in the gas", "The ions of Ru(CO)ₙ(PH3), in the gas"], "method": {"structure": "The lowest form found of the neutral, a singlet, from starts that the learned potential OrbMol-v2 proposed. It was relaxed in ωB97X-D3(BJ), in PySCF.", "cross_section": "The binary-encounter-Bethe (BEB) model of Kim and Rudd (Phys. Rev. A 50, 3954), a formula with no fitted constant, on the binding and kinetic energies of Hartree–Fock orbitals from PySCF 2.15.1. Those are in def2-TZVP. The level with the largest share (98%) of the orbital that ωB97X-D3(BJ)'s ion lacks is moved to ωB97M-V's vertical ionisation energy, as is any that lies above that, and the others keep Hartree–Fock's energies, which are often too deep. The rates depend strongly on those levels, so they're rougher than the peak. It's the total over all the ions that a collision gives, but leaves out excitation followed by autoionisation. Orbitals of like energies are listed together. Atoms beyond Ne have that basis uncontracted, and SBKJC core potentials, after Huo and Kim (Chem. Phys. Lett. 319, 576). Ionisation from those cores is left out.", "on_G₀W₀'s_levels": "The same sum, on ωB97X-D3(BJ)'s orbitals in that basis, with their binding energies from PySCF's G₀W₀ (density-fitted, by analytic continuation), and with no level moved. Each estimates a band of the photoelectron spectrum, without spin–orbit coupling, though beyond about 20 eV a real band often breaks up into satellites. Levels that DFT puts deeper than 40 eV only keep DFT's energies, and are marked so. A level's make-up is Löwdin's, in the free atoms' orbitals.", "dipole_and_polarisability": "ωB97M-V without its VV10 term, in PySCF, with all electrons in x2c-TZVPPall and diffuse functions. The polarisability is the electronic part alone, from the dipole in small static fields."}, "checks_against_measurements": ["On 1 measured peak cross section of a transition metal's compound, BEB on Hartree–Fock's levels is off by 0.30 Å² (2.0%), but that is too few to judge. BEB on G₀W₀'s levels is off by 9.7%.", "The rates, and the cross sections away from the peak, aren't checked.", "On 23 measured first photoelectron bands of transition metals' compounds (mostly closed shells), G₀W₀ is off by a mean of 0.25 eV (2.6%) and at most 0.7 eV, which passes the limit of 5% that was set beforehand. Their deeper levels aren't checked.", "On 16 measured polarisabilities (of hydrides, halides, three metallocenes and OsO4), ωB97M-V is off by a mean of 0.31 Å³ (3.6%), which passes the limit of 6% that was set beforehand, as do its trends. It had no case like this one, so this counts as unchecked."], "vertical_ionisation_energy_eV": {"ωB97M-V": 6.81, "PBE0-D3(BJ)": 6.9, "r²SCAN-D4": 6.99, "B2GP-PLYP-D3(BJ)": 7.26, "CCSD(T)": 7.1}, "Hartree–Fock_orbitals_[binding_eV,kinetic_eV,electrons]": [[7.9, 54.8, 2, "moved to the ionisation energy"], [9.1, 59.1, 4], [10.3, 58.3, 2], [12.4, 23.9, 2], [15.3, 24.1, 2], [15.4, 17.2, 2], [16.2, 52.5, 4], [16.9, 50.3, 6], [17.4, 49.7, 2], [20.8, 68.1, 2], [21.4, 67.7, 2], [24.4, 10.6, 2], [39.5, 76.7, 2], [40.4, 77.5, 2], [58.6, 59.2, 6], [85.8, 36.9, 2], [308.8, 436.2, 4], [561.0, 794.4, 4]], "BEB_cross_section_Å²": {"8 eV": 0.266, "10 eV": 0.905, "12 eV": 1.88, "15 eV": 3.41, "20 eV": 6.47, "30 eV": 11.3, "50 eV": 15.2, "70 eV": 16.1, "100 eV": 15.9, "200 eV": 12.9, "500 eV": 7.78, "1000 eV": 4.76}, "its_peak": {"eV": 78, "Å²": 16.2}, "BEB_rate_coefficient_for_Maxwellian_electrons_m³_per_s": {"kT = 2 eV": {"value": 1.1e-15, "with_the_methods'_highest_and_lowest_ionisation_energies": [9.1e-16, 1.1e-15]}, "kT = 3 eV": {"value": 5.8e-15, "with_the_methods'_highest_and_lowest_ionisation_energies": [5.1e-15, 5.8e-15]}, "kT = 5 eV": {"value": 2.8e-14, "with_the_methods'_highest_and_lowest_ionisation_energies": [2.6e-14, 2.8e-14]}, "kT = 10 eV": {"value": 1.2e-13, "with_the_methods'_highest_and_lowest_ionisation_energies": [1.2e-13, 1.2e-13]}}, "on_G₀W₀'s_levels": {"G₀W₀_levels_[binding_eV,kinetic_eV,electrons,make-up]": [[6.7, 54.2, 2, "78% Ru 4d"], [7.9, 58.6, 2, "82% Ru 4d"], [8.1, 61.2, 2, "78% Ru 4d"], [9.2, 59.1, 2, "73% Ru 4d"], [11.7, 26.5, 2, "59% P 3p"], [14.3, 30.5, 2, "34% H 1s, 30% P 3p"], [14.5, 55.8, 2, "47% O 2p, 20% C 2p"], [14.6, 19.3, 2, "46% H 1s, 43% P 3p"], [14.6, 49.8, 2, "59% O 2p, 30% C 2p"], [15.0, 45.0, 2, "32% O 2p"], [15.2, 52.6, 4, "49% O 2p, 26% C 2p"], [15.5, 47.5, 2, "48% O 2p, 33% C 2p"], [17.9, 67.5, 2, "43% O 2p, 24% C 2s"], [18.4, 66.1, 2, "45% O 2p, 24% C 2s"], [21.9, 10.6, 2, "57% P 3s, 36% H 1s"], [33.4, 77.8, 2, "57% O 2s"], [34.1, 78.6, 2, "58% O 2s"], [51.0, 60.2, 2, "99% Ru 4p", "DFT's"], [52.4, 59.5, 4, "97% Ru 4p", "DFT's"], [75.4, 37.3, 2, "95% Ru 4s", "DFT's"], [282.3, 435.4, 4, "99% C 1s", "DFT's"], [524.3, 793.7, 4, "100% O 1s", "DFT's"]], "BEB_cross_section_Å²": {"8 eV": 0.318, "10 eV": 1.45, "12 eV": 2.66, "15 eV": 4.51, "20 eV": 8.41, "30 eV": 13.8, "50 eV": 17.9, "70 eV": 18.8, "100 eV": 18.4, "200 eV": 14.8, "500 eV": 8.79, "1000 eV": 5.36}, "its_peak": {"eV": 74, "Å²": 18.8}, "BEB_rate_coefficient_for_Maxwellian_electrons_m³_per_s": {"kT = 2 eV": 1.6e-15, "kT = 3 eV": 7.9e-15, "kT = 5 eV": 3.6e-14, "kT = 10 eV": 1.5e-13}, "agreement": "Its first level, at 6.70 eV, is 2% below ωB97M-V's vertical ionisation energy without its spin–orbit shift. Its peak is 16% above that on Hartree–Fock's levels, and its rate at kT = 3 eV is 38% above theirs."}, "in_ωB97M-V": {"dipole_moment_D": 4.9, "mean_polarisability_Å³": 15.4}, "atoms_in_ωB97X-D3(BJ)_Å": "Ru 0.000 0.000 0.000; C 1.063 0.830 -1.328; O 1.750 1.324 -2.095; C 1.424 0.100 1.071; O 2.328 0.150 1.786; P -1.116 -1.078 1.757; H -2.266 -0.516 2.351; H -0.379 -1.301 2.932; H -1.623 -2.384 1.591", "run_times": ["ωB97X-D3(BJ) relaxations of a neutral species, with its vibrations, and its single points in four functionals and with spin–orbit coupling, and its ions at that structure, its Hartree–Fock orbitals and its dipole in small fields, in PySCF (9 atoms): 844 s on 8 vCPUs (AMD EPYC).", "ωB97X-D3(BJ) single points of a neutral and its cation, with the neutral's Hartree–Fock orbitals and G0W0 levels, in PySCF (9 atoms): 124 s on 4 vCPUs (Intel Xeon)."]}